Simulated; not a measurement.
{"title": "First ligand exchange, on amorphous Ta₂O₅ with 4.7 OH per nm²: AlEt₃ monomer binds at O–H and loses Et as C₂H₆", "sort": "first ligand exchange", "process": "Steps of this sort occur in a precursor's half-cycle of atomic layer deposition. These molecules and this surface are one of many combinations that were calculated for comparison, and need not be a working process.", "equation": "O–H* + AlEt₃ → O–AlEt₂* + C₂H₆", "notation": "A star marks what is bound to the surface. Et is ethyl. AlEt₃ arrives as a monomer. Such compounds can form dimers or chains, and the energies leave out what it takes to part those.", "surface": "amorphous Ta₂O₅ with 4.7 OH per nm²", "molecules": ["AlEt₃, triethylaluminium", "C₂H₆, ethane"], "series": [{"series": "on several surfaces: AlEt₃ monomer binds at X–H and loses Et as C₂H₆", "what_changes": "the surface", "here": "amorphous Ta₂O₅ with 4.7 OH per nm²"}, {"series": "on amorphous Ta₂O₅ with 4.7 OH per nm²: AlL₃ binds at O–H and loses L as HL", "what_changes": "the ligand L", "here": "Et (monomer)"}, {"series": "on amorphous Ta₂O₅ with 4.7 OH per nm²: AlEt₃ monomer loses one Et after another, the first as it arrives from the gas", "what_changes": "the number of ligands already lost", "here": 0}], "method": {"slab": "The slab was cut from a glass that the learned potential PET-MAD-S 1.6 quenched from the melt, and that r²SCAN+rVV10 relaxed to zero stress. Its lower part is held, and carries three split water molecules. That potential placed the water, and annealed the slab, and r²SCAN+rVV10 then chose among several forms. This is one patch of 1.3 nm² of one glass, whose sites differ from each other and from other patches'. For this record DFT relaxed all but the 49 held atoms of the slab's 102 (Ta₂₄H₁₂O₆₆), in a periodic cell of 11.13 by 11.42 Å at 92° (1.27 nm²) that is 30 Å high.", "dft": "Plane-wave PAW DFT in our DFT code, with a cutoff of 540 eV (around which the plane waves fade out), the Γ point alone, Gaussian smearing of 0.01 eV and a dipole correction. Each gas is one molecule in a box, at the same cutoff. Structures were converged on r²SCAN+rVV10's own forces, to 0.03 eV/Å unless a doubt says otherwise, by our optimiser, in which a learned potential only chooses the next point. Each energy is then a single point with a search for lower electronic states, magnetic ones included. The values in HSE06-D3(BJ), rev-vdW-DF2, RPBE and ωB97M-V are such single points on r²SCAN+rVV10's structures, and not those methods' own minima or saddles. RPBE has no dispersion term, so can put a state that dispersion binds, as it does a large adsorbed molecule, far too high.", "search": "Paths were searched with the potential PET-MAD (PET-MAD-S 1.6, learned from r²SCAN without spin), with D3(BJ) added. From 32 choices of reacting atoms it relaxed 288 poses with the bonds half made, tried to climb from 34 of them to saddles, and drove the bonds from 20 other starts, and found 48 paths, repeats included. The choices were of these sorts: at an OH bonded to one Ta, with that group's own hydrogen; at an OH bonded to two Ta, with that group's own hydrogen; at an OH bonded to one Ta, with the proton of a neighbour, an OH bonded to one Ta; at an OH bonded to one Ta, with the proton of a neighbour, an OH bonded to two Ta; at an OH bonded to two Ta, with the proton of a neighbour, an OH bonded to one Ta; at an OH bonded to two Ta, with that group's own hydrogen, from a start that also touches an O atom bonded to two Ta; at an OH bonded to two Ta, with that group's own hydrogen, from a start that also touches an OH bonded to one Ta; at an OH bonded to one Ta, with that group's own hydrogen, from a start that also touches an OH bonded to two Ta; and 1 more. A second learned potential made 192 further searches for saddles and relaxed 200 poses of the adsorbed gas. 9 of the lowest paths were then tried in DFT. The record gives one that runs downhill from the gas if there is one, and otherwise the lowest, preferring those without side reactions. Each saddle has a negative curvature in DFT, and was followed down on both sides. A lower path, or another reaction altogether, may exist. Any barrier between the gas and the path's start wasn't searched for in DFT.", "zero_point_terms": "They are harmonic, from the vibrations of 20 atoms at and around the reacting bonds, with all the others held. Each is for r²SCAN+rVV10's own states, and needn't suit a method whose value is between others. None is given for a value whose free molecule isn't wholly among those atoms.", "warnings": "The optimiser's points go through the program's interface for dynamics, which can warn of a trajectory's energy whenever the search jumps to an unrelated structure. A real change of electronic state at a given structure shows against its single point, and is then listed as a doubt."}, "known_errors": ["This sort of step missed our check against measurements. Against 4 measured apparent activation energies, of silanes with silica's OH and of water with Al–CH₃, with zero-point terms added, r²SCAN+rVV10 was off by 0.27 eV on average (31% of their mean size), and too low in 2. On the same structures the error was 0.26 eV (30%) in HSE06-D3(BJ), 0.28 eV (33%) in rev-vdW-DF2, 0.48 eV (56%) in RPBE. Of 5 differences over 0.3 eV between those cases, r²SCAN+rVV10 had the right sign in 3, and was off by 0.45 eV (55%) on average. One reference was measured in supercritical CO₂, and one is our slope through two measured rates. No barrier of a metal precursor, or on a nitride, was checked. As a rough test of energies, one molecule's ligand exchanges in r²SCAN+rVV10 released this share of a whole cycle's measured heat, which includes the film's condensation: 72% for Al₂O₃.", "In 97 random steps of this kind, searched with one potential, a second search with twice the tries found a path more than 0.1 eV lower, or one with no barrier, in 16, where barriers averaged 0.9 eV. Three slower ones hadn't ended, and neither search can find a mechanism that wasn't among its routes.", "On our structures, mostly of non-metals, VASP's single points repeated 133 of r²SCAN+rVV10's barriers to 0.008 eV on average (1% of their mean size), and 159 reaction energies to 0.012 eV (1%). A finer k-mesh moved such values by under 0.01 eV on average (under 1%), and by 0.17 eV at most.", "Energies are electronic ones, extrapolated to no smearing, with no zero-point, thermal or entropy terms and no spin–orbit coupling. They hold for this slab and coverage, and the slab's size wasn't varied for this case."], "doubts": ["Some of these results are doubtful; see the notes after them."], "reacting_bonds": {"site_and_mechanism": "at an OH bonded to one Ta, with the proton of a neighbour, an OH bonded to two Ta", "bonds_to_form": ["H102–C105", "Al103–O100"], "bonds_to_break": ["O84–H102", "Al103–C105"]}, "outcome": "One saddle was found on the path.", "values": [{"quantity": "barrier", "definition": "The energy of the saddle less that of the adsorbed complex. The path itself starts 0.17 eV above the latter, and no barrier between those two was calculated. In RPBE, another of the path's saddles or minima gives a larger value, which is the one given.", "eV": {"r²SCAN+rVV10": 0.29, "HSE06-D3(BJ)": 0.45, "rev-vdW-DF2": 0.2, "RPBE": 0.18, "ωB97M-V": 0.48}, "agreement": "The slab's 4 methods with dispersion span 0.28 eV, or 97% of r²SCAN+rVV10's value.", "zero_point_term_to_add_eV": {"r²SCAN+rVV10": -0.05}}, {"quantity": "saddle's energy from the gas", "definition": "The energy of the saddle less that of the reactants apart. It's negative where the saddle lies below the gas's level.", "eV": {"r²SCAN+rVV10": -1.71, "HSE06-D3(BJ)": -1.73, "rev-vdW-DF2": -1.46, "RPBE": -0.12, "ωB97M-V": -1.56}, "agreement": "The slab's 4 methods with dispersion agree on the sign, and span 0.27 eV, or 16% of r²SCAN+rVV10's value. RPBE, without dispersion, has the same sign as r²SCAN+rVV10."}, {"quantity": "reverse barrier", "definition": "The energy of the saddle less that of the path's end.", "eV": {"r²SCAN+rVV10": 1.05, "HSE06-D3(BJ)": 1.06, "rev-vdW-DF2": 1.09, "RPBE": 1.23, "ωB97M-V": 1.19}, "agreement": "The slab's 4 methods with dispersion span 0.14 eV, or 13% of r²SCAN+rVV10's value.", "zero_point_term_to_add_eV": {"r²SCAN+rVV10": -0.1}}, {"quantity": "adsorption energy", "definition": "The energy of the adsorbed complex less that of the reactants apart. It's negative where the gas binds, before it reacts. Only places near the reacting sites were searched.", "eV": {"r²SCAN+rVV10": -2.0, "HSE06-D3(BJ)": -2.18, "rev-vdW-DF2": -1.66, "RPBE": -0.09, "ωB97M-V": -2.04}, "agreement": "The slab's 4 methods with dispersion agree on the sign, and span 0.52 eV, or 26% of r²SCAN+rVV10's value. RPBE, without dispersion, has the same sign as r²SCAN+rVV10."}, {"quantity": "reaction energy", "definition": "The energy of the products apart less that of the reactants apart. It's negative where the step releases energy. The surface after was relaxed from this path's end, and may not be in its lowest form.", "eV": {"r²SCAN+rVV10": -3.37, "HSE06-D3(BJ)": -3.39, "rev-vdW-DF2": -3.1, "RPBE": -2.32, "ωB97M-V": -3.34}, "agreement": "The slab's 4 methods with dispersion agree on the sign, and span 0.29 eV, or 9% of r²SCAN+rVV10's value. RPBE, without dispersion, has the same sign as r²SCAN+rVV10."}, {"quantity": "reaction energy to the lowest product found", "definition": "The same equation's energy, to the lowest product of a separate search over sites and conformers, which a learned potential proposed and DFT relaxed. No path to that product was calculated. This case's series take this value. Its route or site, before it relaxed: at an OH bonded to one Ta, with the proton of a neighbour, an OH bonded to one Ta. In it O97 is bonded to H101, Al103 and Ta76; O100 is bonded to Al103 and Ta83; H101 is bonded to O97; Al103 is bonded to O100, O97, C112 and C119.", "eV": {"r²SCAN+rVV10": -3.6, "HSE06-D3(BJ)": -3.67, "rev-vdW-DF2": -3.31, "RPBE": -2.52, "ωB97M-V": -3.59}, "agreement": "The slab's 4 methods with dispersion agree on the sign, and span 0.36 eV, or 10% of r²SCAN+rVV10's value. RPBE, without dispersion, has the same sign as r²SCAN+rVV10."}, {"quantity": "reaction energy before anything leaves", "definition": "The energy of the path's end less that of the reactants apart.", "eV": {"r²SCAN+rVV10": -2.77, "HSE06-D3(BJ)": -2.79, "rev-vdW-DF2": -2.55, "RPBE": -1.36, "ωB97M-V": -2.75}, "agreement": "The slab's 4 methods with dispersion agree on the sign, and span 0.24 eV, or 9% of r²SCAN+rVV10's value. RPBE, without dispersion, has the same sign as r²SCAN+rVV10."}, {"quantity": "desorption energy of what leaves", "definition": "The energy of the products apart less that of the path's end. It includes the surface's relaxation afterwards, and no barrier to it was searched for.", "eV": {"r²SCAN+rVV10": -0.61, "HSE06-D3(BJ)": -0.6, "rev-vdW-DF2": -0.55, "RPBE": -0.96, "ωB97M-V": -0.59}, "agreement": "The slab's 4 methods with dispersion agree on the sign, and span 0.06 eV, or 10% of r²SCAN+rVV10's value. RPBE, without dispersion, has the same sign as r²SCAN+rVV10.", "zero_point_term_to_add_eV": {"r²SCAN+rVV10": -0.03}}], "rate_constants": {"about": "log₁₀ of rates in s⁻¹ over one saddle at one site, by harmonic transition-state theory. Each takes its method's energies, and r²SCAN+rVV10's quantum vibrations of the atoms that the zero-point terms cover, with those under 50 cm⁻¹ raised to that. The spread is that of the methods with dispersion. It isn't the whole error, since tunnelling, other paths, anharmonic motion and the other atoms' entropy are left out. None is given where a barrier is too low for the theory, or from a molecule that the method binds by under 3kT. They haven't been checked against measurements, and aren't rates of growth or etching.", "tables": [{"of": "From the adsorbed complex over the saddle. The molecule can desorb instead, so this doesn't rank gases by how readily they react. In RPBE another saddle or minimum gives a larger rise, so there the step is probably slower.", "rates": [{"celsius": 100, "log10_per_second": {"r²SCAN+rVV10": 8.8, "HSE06-D3(BJ)": 6.6, "rev-vdW-DF2": 9.9, "RPBE": null, "ωB97M-V": 6.2}, "spread_in_decades": 3.7}, {"celsius": 200, "log10_per_second": {"r²SCAN+rVV10": 9.4, "HSE06-D3(BJ)": 7.6, "rev-vdW-DF2": 10.3, "RPBE": null, "ωB97M-V": 7.3}, "spread_in_decades": 3.0}, {"celsius": 300, "log10_per_second": {"r²SCAN+rVV10": 9.7, "HSE06-D3(BJ)": 8.3, "rev-vdW-DF2": 10.5, "RPBE": null, "ωB97M-V": 8.0}, "spread_in_decades": 2.5}, {"celsius": 400, "log10_per_second": {"r²SCAN+rVV10": 10.0, "HSE06-D3(BJ)": 8.7, "rev-vdW-DF2": 10.6, "RPBE": null, "ωB97M-V": 8.5}, "spread_in_decades": 2.1}]}]}, "states": {"about": "All of these are r²SCAN+rVV10's, unless a key names another method. An atom's number is its place in the cell, and a bonded neighbour is any atom within about 1.3 times the sum of the covalent radii, which at a saddle can be a mere contact. Energies count from the surface before the step, with any arriving gas far away. An imaginary wavenumber is from DFT's curvature along a direction that the optimiser's model gave, so its size is a lower limit. Stiff vibrations are the harmonic ones above 1300 cm⁻¹, of the atoms around the reacting bonds alone. A slab's gap and edges are those of the whole thin slab at its k-points, surface states and underside included, so they aren't the material's own. Where a molecule has no bound empty level, its LUMO is a state of its box. The dipole is the whole cell's, and is positive where its positive end is on top.", "in_order": [{"state": "the surface before the step", "is": "a minimum", "lengths_Å": {"O84–H102": 0.97}, "stiff_vibrations_per_cm": [3520, 3770], "bonded_neighbours_Å": {"O84": "H102 0.97, Ta83 2.09, Ta77 2.17", "O100": "H101 0.98, Ta83 1.90", "H102": "O84 0.97"}, "bader_charges_e": {"O84": -1.27, "O100": -1.2, "H102": 0.6}, "gap_eV": {"r²SCAN+rVV10": 3.77, "HSE06-D3(BJ)": 4.87}, "band_edges_from_the_vacuum_eV": {"r²SCAN+rVV10": {"highest_filled": -6.63, "lowest_empty": -2.87}, "HSE06-D3(BJ)": {"highest_filled": -7.41, "lowest_empty": -2.54}}, "dipole_e_Å": 0.37}, {"state": "the arriving gas", "is": "a molecule of AlC₆H₁₅", "lengths_Å": {"Al103–C105": 1.96}, "bonded_neighbours_Å": {"Al103": "C112 1.96, C119 1.96, C105 1.96", "C105": "H110 1.10, H109 1.10, C104 1.53, Al103 1.96"}, "bader_charges_e": {"Al103": 2.32, "C105": -0.7}, "homo_lumo_gap_eV": {"r²SCAN+rVV10": 5.07, "HSE06-D3(BJ)": 5.74}}, {"state": "the adsorbed complex", "is": "a minimum off the path, the lowest that was found with the gas whole, which may lie at another site", "energy_eV": -2.0, "lengths_Å": {"Al103–C105": 2.0, "Al103–O97": 1.9, "Al103–H98": 2.36}, "bonded_neighbours_Å": {"O97": "H98 0.97, Al103 1.90, Ta76 2.11", "H98": "O97 0.97", "Al103": "O97 1.90, C112 1.99, C105 2.00, C119 2.00", "C105": "H109 1.10, H110 1.10, C104 1.54, Al103 2.00"}, "bader_charges_e": {"O97": -1.36, "H98": 0.6, "Al103": 2.41, "C105": -0.63, "sum over the atoms from the gas": 0.07}, "gap_eV": {"r²SCAN+rVV10": 1.84, "HSE06-D3(BJ)": 2.74}, "dipole_e_Å": -0.1, "other_bonds_since_the_reactants": "O97–Al103 formed"}, {"state": "the path's start", "is": "a minimum", "energy_eV": -1.83, "lengths_Å": {"H102–C105": 2.3, "Al103–O100": 1.9, "O84–H102": 0.98, "Al103–C105": 2.03}, "bonded_neighbours_Å": {"O84": "H102 0.98, Ta83 2.06, Ta77 2.18", "O100": "H101 0.99, Al103 1.90, Ta83 2.05", "H102": "O84 0.98", "Al103": "O100 1.90, C119 1.99, C112 2.00, C105 2.03", "C105": "H109 1.10, H110 1.10, C104 1.54, Al103 2.03"}, "bader_charges_e": {"O84": -1.28, "O100": -1.39, "H102": 0.61, "Al103": 2.41, "C105": -0.59, "sum over the atoms from the gas": 0.04}, "gap_eV": {"r²SCAN+rVV10": 1.82, "HSE06-D3(BJ)": 2.75}, "dipole_e_Å": -0.27}, {"state": "the saddle", "is": "a saddle", "energy_eV": -1.71, "lengths_Å": {"H102–C105": 1.53, "Al103–O100": 1.85, "O84–H102": 1.15, "Al103–C105": 2.11}, "angles_deg": {"O84–H102–C105": 171, "Al103–C105–H102": 72, "C105–Al103–O100": 108}, "imaginary_wavenumber_per_cm": 635, "bonded_neighbours_Å": {"O84": "H102 1.15, Ta83 2.01, Ta77 2.10", "O100": "H101 0.99, Al103 1.85, Ta83 2.08", "H102": "O84 1.15", "Al103": "O100 1.85, C119 1.98, C112 1.99, C105 2.11", "C105": "H110 1.10, H109 1.10, C104 1.54, Al103 2.11"}, "bader_charges_e": {"O84": -1.28, "O100": -1.4, "H102": 0.51, "Al103": 2.42, "C105": -0.64}, "gap_eV": {"r²SCAN+rVV10": 2.28, "HSE06-D3(BJ)": 3.21}, "dipole_e_Å": 0.02}, {"state": "the path's end", "is": "a minimum", "energy_eV": -2.77, "lengths_Å": {"H102–C105": 1.1, "Al103–O100": 1.77, "O84–H102": 2.41, "Al103–C105": 2.7}, "bonded_neighbours_Å": {"O84": "Ta83 1.93, Ta77 1.95", "O100": "H101 1.01, Al103 1.77, Ta83 2.15", "H102": "C105 1.10", "Al103": "O100 1.77, C119 1.96, C112 1.96", "C105": "H110 1.09, H109 1.10, H102 1.10, C104 1.52"}, "bader_charges_e": {"O84": -1.23, "O100": -1.46, "H102": -0.02, "Al103": 2.4, "C105": -0.05}, "gap_eV": {"r²SCAN+rVV10": 3.45, "HSE06-D3(BJ)": 4.41}, "dipole_e_Å": 0.53}, {"state": "the surface after the step", "is": "a minimum", "lengths_Å": {"Al103–O100": 1.84}, "stiff_vibrations_per_cm": [1438, 1452, 2955, 2959, 2977, 2993, 3730], "bonded_neighbours_Å": {"O84": "Al103 1.86, Ta83 2.04, Ta77 2.06", "O100": "H101 0.97, Al103 1.84, Ta83 2.10", "Al103": "O100 1.84, O84 1.86, C119 1.96, C112 1.98"}, "bader_charges_e": {"O84": -1.43, "O100": -1.4, "Al103": 2.45}, "gap_eV": {"r²SCAN+rVV10": 2.45, "HSE06-D3(BJ)": 3.38}, "band_edges_from_the_vacuum_eV": {"r²SCAN+rVV10": {"highest_filled": -5.66, "lowest_empty": -3.22}, "HSE06-D3(BJ)": {"highest_filled": -6.27, "lowest_empty": -2.89}}, "dipole_e_Å": 0.14, "other_bonds_since_the_reactants": "O84–Al103 formed"}, {"state": "the leaving gas", "is": "a molecule of C₂H₆", "lengths_Å": {"H102–C105": 1.09}, "bonded_neighbours_Å": {"H102": "C105 1.09", "C105": "H102 1.09, H110 1.09, H109 1.09, C104 1.52"}, "bader_charges_e": {"H102": -0.02, "C105": 0.06}, "homo_lumo_gap_eV": {"r²SCAN+rVV10": 8.37, "HSE06-D3(BJ)": 8.77}}]}, "structures": {"about": "Positions in Å of the reacting groups and the atoms that hold them, with the vacuum along +z. The slab is periodic in its plane, so two bonded atoms may be printed a cell apart. The minima and saddles are r²SCAN+rVV10's.", "the path's start": "Ta77 6.06 11.73 16.12; Ta83 4.06 8.54 15.04; O84 5.36 9.66 16.18; O100 3.60 7.62 16.81; H101 3.14 6.76 16.62; H102 5.88 9.09 16.79; Al103 4.55 7.46 18.45; C104 7.25 7.04 19.40; C105 6.53 7.29 18.06; H106 8.32 6.83 19.29; H107 7.18 7.91 20.06; H108 6.80 6.20 19.94; H109 6.61 6.40 17.43; H110 7.11 8.05 17.50; C111 2.97 10.00 18.86; C112 4.05 9.10 19.48; H113 2.05 9.44 18.70; H114 2.72 10.86 19.48; H115 3.27 10.38 17.88; H116 4.95 9.69 19.75; H117 3.70 8.77 20.47; C118 4.55 4.48 18.43; C119 3.91 5.70 19.11; H120 4.45 4.51 17.35; H121 5.63 4.43 18.64; H122 4.13 3.53 18.77; H123 4.05 5.63 20.20; H124 2.82 5.65 18.98", "the saddle": "Ta77 6.00 11.65 16.09; Ta83 4.09 8.58 15.04; O84 5.31 9.67 16.21; O100 3.57 7.70 16.84; H101 3.14 6.82 16.69; H102 5.76 9.00 17.04; Al103 4.49 7.90 18.44; C104 7.17 8.61 19.28; C105 6.54 8.08 17.98; H106 8.18 8.21 19.44; H107 7.25 9.70 19.27; H108 6.58 8.35 20.16; H109 6.56 6.98 17.97; H110 7.21 8.29 17.14; C111 2.73 10.34 18.58; C112 3.72 9.47 19.38; H113 1.93 9.72 18.16; H114 2.27 11.12 19.18; H115 3.21 10.83 17.73; H116 4.47 10.11 19.87; H117 3.19 9.04 20.24; C118 4.88 4.93 18.57; C119 4.31 6.14 19.33; H120 4.47 4.85 17.56; H121 5.97 5.00 18.46; H122 4.68 3.98 19.07; H123 4.74 6.18 20.34; H124 3.24 5.99 19.50", "the path's end": "Ta77 5.94 11.54 16.08; Ta83 4.14 8.59 15.06; O84 5.25 9.72 16.17; O100 3.48 7.56 16.82; H101 3.05 6.69 16.52; H102 6.26 8.31 17.86; Al103 4.14 7.42 18.46; C104 7.33 7.25 19.46; C105 6.81 7.37 18.04; H106 7.92 6.35 19.58; H107 7.96 8.11 19.73; H108 6.52 7.21 20.20; H109 6.20 6.51 17.76; H110 7.60 7.39 17.30; C111 3.07 10.12 18.94; C112 4.06 9.08 19.50; H113 2.06 9.72 18.92; H114 3.04 11.03 19.54; H115 3.31 10.40 17.91; H116 5.06 9.51 19.63; H117 3.76 8.81 20.52; C118 4.69 4.46 18.41; C119 4.00 5.61 19.17; H120 4.44 4.47 17.35; H121 5.78 4.54 18.49; H122 4.41 3.48 18.80; H123 4.30 5.59 20.23; H124 2.92 5.42 19.19"}, "notes_on_the_results": {"doubts": ["The products apart lie below the path's end, so the surface or the molecule has rearranged, and the desorption energy is no plain binding energy."]}, "run_times": ["search for the step's paths with the learned potential PET-MAD and D3(BJ) (124 atoms): 6,085 s on 16 vCPUs (AMD EPYC).", "first guesses at the step's saddles with the learned potential PET-MAD and D3(BJ) (124 atoms): 670 s on 16 vCPUs (AMD EPYC).", "searches for saddles and their ends with a learned potential, and not DFT, 3 runs (124 atoms): 33 to 211 s each on one shared H100.", "turning groups about their bonds, with no energies: 3 s on 4 vCPUs (AMD EPYC).", "relaxations with a learned potential, and not DFT, 2 runs (116 to 124 atoms): 55 to 64 s each on one shared H100.", "checks of the proposed structures with the learned potential PET-MAD and D3(BJ), 2 runs (124 atoms): 107 to 604 s each on 8 vCPUs (AMD EPYC).", "r²SCAN+rVV10 relaxation in our DFT code, with the learned potential PET-MAD choosing the steps, 11 runs (102 to 124 atoms): 59 to 255 s each on 16 vCPUs (AMD EPYC, Intel Xeon).", "r²SCAN+rVV10 single point in our DFT code, with a search for lower electronic states, 14 runs (102 to 124 atoms): 96 to 339 s each on 16 vCPUs (AMD EPYC, Intel Xeon).", "r²SCAN+rVV10 relaxation of a molecule in our DFT code, with the learned potential PET-MAD choosing the steps, 3 runs (8 to 22 atoms): 17 to 64 s each on 8 vCPUs (AMD EPYC, Intel Xeon).", "r²SCAN+rVV10 single point of a molecule in our DFT code, with a search for lower electronic states, 3 runs (8 to 22 atoms): 18 to 40 s each on 8 vCPUs (AMD EPYC).", "r²SCAN+rVV10 search for saddles and their ends in our DFT code, with the learned potential PET-MAD choosing the steps (124 atoms): 2,906 s on 16 vCPUs (Intel Xeon).", "search for the lowest product with the learned potential PET-MAD and D3(BJ) (124 atoms): 812 s on 16 vCPUs (AMD EPYC).", "relaxations with the learned potential PET-MAD and D3(BJ) (116 atoms): 133 s on 16 vCPUs (AMD EPYC).", "rev-vdW-DF2 single point in our DFT code, with a search for lower electronic states, 2 runs (102 to 116 atoms): 44 to 63 s each on 16 vCPUs (AMD EPYC).", "RPBE single point in our DFT code, with a search for lower electronic states, 2 runs (102 to 116 atoms): 41 to 108 s each on 16 vCPUs (AMD EPYC, Intel Xeon).", "HSE06-D3(BJ) single point in our DFT code, with a search for lower electronic states (116 atoms): 988 s on 16 vCPUs (Intel Xeon).", "ωB97M-V single point in our DFT code, with a search for lower electronic states (116 atoms): 1,944 s on 16 vCPUs (AMD EPYC).", "rev-vdW-DF2 single point of a molecule in our DFT code, with a search for lower electronic states, 2 runs (8 to 22 atoms): 12 to 24 s each on 8 vCPUs (AMD EPYC).", "RPBE single point of a molecule in our DFT code, with a search for lower electronic states, 2 runs (8 to 22 atoms): 7 to 16 s each on 8 vCPUs (AMD EPYC).", "HSE06-D3(BJ) single point of a molecule in our DFT code, with a search for lower electronic states (22 atoms): 9 s on one H200.", "ωB97M-V single point of a molecule in our DFT code, with a search for lower electronic states (22 atoms): 15 s on one H200.", "HSE06-D3(BJ) single point of a molecule in our DFT code, with a search for lower electronic states (8 atoms): 48 s on 8 vCPUs (Intel Xeon).", "ωB97M-V single point of a molecule in our DFT code, with a search for lower electronic states (8 atoms): 130 s on 8 vCPUs (Intel Xeon).", "HSE06-D3(BJ) single point in our DFT code, with a search for lower electronic states (102 atoms): 19 s on one H100.", "ωB97M-V single point in our DFT code, with a search for lower electronic states (102 atoms): 46 s on one H100.", "rev-vdW-DF2 single points on 5 structures in our DFT code, with a search for lower electronic states (124 atoms): 322 s on 16 vCPUs (AMD EPYC).", "RPBE single points on 5 structures in our DFT code, with a search for lower electronic states (124 atoms): 352 s on 16 vCPUs (Intel Xeon).", "HSE06-D3(BJ) single points on 5 structures in our DFT code, with a search for lower electronic states (124 atoms): 106 s on one H100.", "ωB97M-V single points on 5 structures in our DFT code, with a search for lower electronic states (124 atoms): 297 s on one H100.", "r²SCAN+rVV10 force constants by finite differences in our DFT code, 6 runs (102 to 124 atoms): 476 to 5,380 s each on 16 vCPUs (AMD EPYC, Intel Xeon).", "r²SCAN+rVV10 force constants by finite differences in our DFT code, 2 runs (8 to 22 atoms): 108 to 1,024 s each on 8 vCPUs (AMD EPYC)."]}